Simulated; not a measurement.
{"formula": "SrCaMgF6", "space_group": "P-31c", "property": "effective masses", "method": {"name": "r²SCAN without spin–orbit coupling or phonons, as the bare bands' conductivity masses, averaged over each edge's carriers at 300 K", "program": "The DFT code and BoltzTraP2 26.3.1", "known_error": "We have no test on bands as narrow as its holes', whose masses depend strongly on the functional, and whose real carriers often hop as small polarons, while in our tests the electrons' masses of 12 semiconductors were 8% off HSE06's."}, "notes": ["A carrier's mass is the harmonic mean over directions.", "The distance to the next band is the least at one k-point, among the states within 0.1 eV of the edge.", "Coordinates of k are in the reciprocal axes of the conventional cell.", "The remaining notes are on the crystal's structure and ground state.", "The gap of a halide in r²SCAN is typically 25 to 35% too narrow, by our tests."], "structure": {"cell": {"a": 5.596, "c": 10.064}, "sites": [["Sr", "2b", 0, 0, 0], ["Ca", "2c", "1/3", "2/3", 0.25], ["Mg", "2d", "2/3", "1/3", 0.25], ["F", "12i", 0.0335, 0.372, 0.6405]], "relaxed_in": "r²SCAN", "starting_structure": "a calculated one from the Alexandria database"}, "values": {"electron_mass_mₑ": 0.57, "electron_masses_by_direction_mₑ": {"in the ab plane": 0.58, "along c": 0.56}, "electron_density_of_states_mass_mₑ": 0.57, "effective_density_of_conduction_states_at_300_K_per_cm3": 1.1e+19, "conduction_bottom_at": "Γ", "distance_to_the_next_conduction_band_eV": 1.43, "hole_mass_mₑ": 18, "hole_masses_by_direction_mₑ": {"in the ab plane": 40, "along c": 8.4}, "hole_density_of_states_mass_mₑ": 32, "effective_density_of_valence_states_at_300_K_per_cm3": 4.5e+21, "valence_top_at": "near k = (0.2, 0, 0)", "distance_to_the_next_valence_band_eV": 0.0}, "ground_state": {"method": "r²SCAN", "program": "dft", "energy_above_hull_meV_per_atom": 79, "magnetic_order": "none"}, "notes_on_the_results": {"notes": ["The valence band comes within 0.02 eV of its top at Γ too."]}, "run_times": {"this_property": ["r²SCAN single point with band energies, 2 runs (18 atoms, 48 k-points): 7 s (bands at 1 k-point) and 18 s (bands at 35 k-points) on 4 vCPUs (AMD EPYC).", "r²SCAN single point with band energies, 4 runs (18 atoms, 48 k-points): from 11 s (bands at 192 k-points) to 19 s (bands at 320 k-points) on 16 vCPUs (AMD EPYC), summing to 58 s.", "BoltzTraP2, band interpolation and Boltzmann transport (18 atoms, 13 bands, 450 irreducible k-points): 10 s on 4 vCPUs (AMD EPYC).", "Together these used 18 vCPU-minutes."]}}